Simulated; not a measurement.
{"formula": "Mg2SiO4", "space_group": "Cmc2_1", "property": "electronic permittivity and Born charges", "method": {"name": "HSE06 perturbation theory, with the ions held, on the structure from r²SCAN", "program": "dft", "known_error": "In our tests of HSE06 on 19 crystals without moments, the electronic permittivity was typically 2% from the measured one, and at worst 35% too low."}, "notes": ["The indices and the reflectance, at normal incidence, hold well below the gap and above the vibrations, and the polarisability is by Clausius and Mossotti's relation. A single permittivity is a mean over directions, and the single index and the reflectance follow from the mean electronic permittivity. The principal indices are listed lowest first, and the birefringence is their spread.", "Tensors have x along a and y in the plane of a and b, and a Born tensor is that of the atom at its site's listed position, with a row for each direction of the field. An element's sites are numbered in the structure's order.", "The structure's stability wasn't tested in HSE06.", "The remaining notes are on the crystal's structure and ground state.", "The gap in r²SCAN is typically 20 to 30% too narrow, by our tests."], "structure": {"cell": {"a": 2.765, "b": 9.376, "c": 9.366}, "sites": [["Mg", "4a", 0, 0.1091, 0], ["Mg", "4a", 0, 0.3613, 0.169], ["Si", "4a", 0, 0.373, 0.8143], ["O", "4a", 0, 0.0061, 0.253], ["O", "4a", 0, 0.2477, 0.361], ["O", "4a", 0, 0.2946, 0.642], ["O", "4a", 0, 0.4548, 0.9776]], "relaxed_in": "r²SCAN", "starting_structure": "a calculated one from the Materials Project"}, "values": {"electronic_permittivity": 3.05, "refractive_index": 1.75, "principal_refractive_indices": [1.732, 1.74, 1.769], "birefringence": 0.037, "reflectance_below_the_gap": 0.074, "electronic_polarisability_Å3_per_formula_unit": 5.88, "electronic_permittivity_tensor": [[3.13, 0, 0], [0, 3.03, 0], [0, 0, 3.0]], "born_charges_e": [{"site": "Mg1", "mean": 2.19, "tensor": [[2.07, 0, 0], [0, 2.17, 0.01], [0, 0.07, 2.32]]}, {"site": "Mg2", "mean": 2.06, "tensor": [[1.97, 0, 0], [0, 2.23, -0.01], [0, -0.06, 1.97]]}, {"site": "Si", "mean": 3.66, "tensor": [[4.27, 0, 0], [0, 3.3, 0.17], [0, 0.15, 3.39]]}, {"site": "O1", "mean": -2.08, "tensor": [[-2.4, 0, 0], [0, -2.11, -0.24], [0, -0.24, -1.72]]}, {"site": "O2", "mean": -2.01, "tensor": [[-2.37, 0, 0], [0, -2.03, -0.19], [0, -0.23, -1.65]]}, {"site": "O3", "mean": -1.91, "tensor": [[-1.85, 0, 0], [0, -1.78, -0.18], [0, -0.12, -2.09]]}, {"site": "O4", "mean": -1.9, "tensor": [[-1.69, 0, 0], [0, -1.79, -0.28], [0, -0.26, -2.23]]}]}, "measured": ["Measured on Mg2SiO4 (forsterite): refractive index 1.67 (at 589 nm, single value for birefringent crystal).", "Measured on Mg2SiO4 (olivine): refractive index 1.651 (at 589 nm, mean index).", "Measured on Mg2SiO4 (olivine): refractive index 1.65 (at 589 nm, mean index).", "Measured on Mg2SiO4 (forsterite, Pnma): size of the birefringence 0.035 (at 589 nm, gamma minus alpha).", "Measured on Mg2SiO4 (forsterite, Pnma): size of the birefringence 0.035 (at 589 nm)."], "ground_state": {"method": "r²SCAN", "program": "dft", "energy_above_hull_meV_per_atom": 208, "magnetic_order": "none"}, "notes_on_the_results": {"notes": ["The remaining notes are on the crystal's structure and ground state.", "The crystal lies 208 meV per atom above another structure of this formula, a measured one (COD 9014297) in space group Pnma."]}, "run_times": {"this_property": ["HSE06 single point (14 atoms, 24 k-points): 11 s on 16 vCPUs (AMD EPYC).", "HSE06 DFPT permittivity and Born charges with their ground state (14 atoms, 24 k-points): 1.8 min on 16 vCPUs (AMD EPYC).", "Together these used 32 vCPU-minutes."]}}